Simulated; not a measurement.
{"formula": "BaTeSe3", "space_group": "Pnma", "property": "band gap", "method": {"name": "HSE06, without phonons or spin–orbit coupling, but for the values that name the coupling", "program": "dft", "known_error": "In our tests on 150 semiconductors to which it gave 1 to 4 eV, HSE06 missed the measured gap by 0.3 eV on average, and was up to about 1 eV too narrow in ionic ones."}, "notes": ["HSE06's band edges were sought on its k-mesh, at points where the ground state's bands lie at or near their edges, and where its own levels pointed to a narrower gap. So a place that symmetry doesn't fix is usually taken from those bands, and is only rough.", "The change that spin–orbit coupling makes to the gap is from HSE06 made self-consistent with it.", "In our tests on 16 gaps under 4 eV, HSE06 with the coupling was 0.2 eV narrower than measured on average, and it can be 1 eV narrower in an ionic crystal.", "Coordinates of k are in the reciprocal axes of the conventional cell."], "structure": {"cell": {"a": 7.561, "b": 7.218, "c": 11.449}, "sites": [["Ba", "4c", 0.2459, 0.25, 0.0868], ["Te", "4c", 0.4714, 0.25, 0.7547], ["Se", "4c", 0.1372, 0.25, 0.5533], ["Se", "8d", 0.1304, 0.5168, 0.8441]], "relaxed_in": "r²SCAN+rVV10", "starting_structure": "a calculated one from the Alexandria database"}, "values": {"band_gap_eV": 1.89, "gap_type": "indirect", "valence_top_at": "near k = (0.41, 0.33, 0)", "conduction_bottom_at": "Γ", "least_direct_gap_eV": 2.02, "least_direct_gap_at": "Γ", "band_gap_with_spin_orbit_eV": 1.82, "least_direct_gap_with_spin_orbit_eV": 1.95}, "ground_state": {"method": "r²SCAN+rVV10", "program": "dft", "energy_above_hull_meV_per_atom": 0, "band_gap_eV": 1.46, "band_gap_with_spin_orbit_eV": 1.4, "magnetic_order": "none"}, "run_times": {"this_property": ["HSE06 single point with band energies (20 atoms, 24 k-points, bands at 8 k-points): 45 s on 32 vCPUs (AMD EPYC).", "HSE06 single point with band energies (20 atoms, 8 k-points, bands at 1 k-point): 25 s on 16 vCPUs (AMD EPYC).", "HSE06+SOC single point with band energies (20 atoms, 8 k-points, bands at 1 k-point): 1.9 min on 32 vCPUs (AMD EPYC).", "Together these used 91 vCPU-minutes."]}}